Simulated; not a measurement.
{"formula": "SrCaZn2In2", "space_group": "P-3m1", "property": "optical response and colour of a metal", "method": {"name": "r²SCAN", "program": "dft", "known_error": "In our tests on 21 metals, its reflectance near 633 nm missed the measured one by 4 percentage points in the median, but by 19 to 28 in copper, TiN and AuAl₂, and in an earlier test by 38 in VN."}, "notes": ["The spectrum is that of independent particles, without local fields or spin–orbit coupling. The free electrons' damping isn't calculated, but taken as 0.1 eV. The transitions between bands are smeared by 0.1 eV, and their lifetimes, which would smooth peaks and dips, are left out.", "A reflectance is a flat surface's at normal incidence, and the colour is that of its mirror reflection in daylight. They and ε are means over polarisations. The film is free-standing and has that mean ε, and the sunlight is AM1.5G. The sphere is far smaller than the wavelength, and a value for a range is a mean over photon energy. The dip is the lowest clear local minimum from 390 to 750 nm, and its place is only rough.", "The lowest plasmon is taken as the first energy at which ε₁ rises through zero with an ε₂ under 2, or under 5 if that zero is sharp. The strongest peak of energy loss can lie far higher. Over 8 eV ε₁ often grazes zero, so the plasmon can be many eV wide, and another zero could have counted. Its energy hasn't been tested against measurement."], "values": {"unscreened_plasma_energy_of_free_electrons_eV": 3.91, "polarisation_of_plasmon_and_onset": "none, as they are those of the mean ε", "lowest_plasmon_eV": 11.46, "interband_onset_eV": null, "reflectance_percent": {"450 nm": 45, "550 nm": 63, "633 nm": 64, "650 nm": 64}, "permittivity_at_633_nm": {"ε1": -9.0, "ε2": 22}, "dip_in_reflectance": {"wavelength_nm": 440, "reflectance_percent": 44}, "interband_ε2": {"0.5 eV": 9.1, "0.75 eV": 25, "1 eV": 23, "1.25 eV": 33, "1.5 eV": 32, "2 eV": 20, "3 eV": 11, "5 eV": 3.7}, "plasmonic_quality_−ε1/ε2_at_633_nm": 0.42, "colour_CIELAB": {"L*": 83, "a*": -2, "b*": 15, "C*": 15}, "sunlight_absorbed_by_an_opaque_piece_percent": 41, "daylight_through_a_10_nm_film_percent": 30, "width_of_hyperbolic_range_eV": 0.0, "absorption_of_a_small_sphere_in_water_um2_per_um3": {"400 to 700 nm": 22, "700 to 1350 nm": 4.3}, "mean_interband_ε2_from_800_to_2500_nm": 26}, "structure": {"cell": {"a": 4.763, "c": 7.797}, "sites": [["Sr", "1a", 0, 0, 0], ["Ca", "1b", 0, 0, 0.5], ["Zn", "2d", "1/3", "2/3", 0.2944], ["In", "2d", "1/3", "2/3", 0.7136]], "relaxed_in": "r²SCAN", "starting_structure": "a calculated one from the Alexandria database"}, "ground_state": {"method": "r²SCAN", "program": "dft", "energy_above_hull_meV_per_atom": 9, "magnetic_order": "none"}, "notes_on_the_results": {"notes": ["The mean ε₁ first rises through zero at 0.64 eV, but with an ε₂ of 22 that is too damped to count as a plasmon. The lowest zero that is sharp, or has little loss, is the plasmon at 11.46 eV.", "Up to 8 eV, the mean ε₂ of the transitions between bands has a local peak of 33 at 1.2 eV. It is already over 1 at 0.3 eV, the lowest energy that is looked at, so no onset is given. A clear window, in which it stays under 1 just above the plasmon, is looked for only where the plasmon lies under 5 eV.", "At 633 nm, depending on the polarisation, it reflects 65% across c and 62% along c, a contrast of 3 points.", "The absorption of a small sphere of it in water has no strong, clear peak between 0.5 and 5 eV, but rises to 119 μm² per μm³ by 5 eV. The sphere's plasmon needs ε₁ near −3.5 and a small ε₂.", "From 1.22 eV to 1.62 eV, ε₁ is negative for one polarisation and positive for another. But to count as hyperbolic it has to be larger in size than ε₂ in both, and no such range is 0.05 eV wide. Within that stretch it comes nearest at 1.46 eV, where ε is 6.4 + 32i across c and −6.8 + 35i along c."]}, "run_times": {"this_property": ["r²SCAN single point with independent-particle optics (6 atoms, 450 k-points, 89 bands, k·p interpolation between the k-points): 59 s on 4 vCPUs (AMD EPYC)."]}}